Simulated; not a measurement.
{"formula": "Gd3Pt", "space_group": "Pnma", "property": "orbital make-up of the electronic states", "method": {"name": "r²SCAN, with Löwdin's projections of the states", "program": "our DFT code", "known_error": "In our tests on 61 crystals, our DFT code and VASP agreed within 0.05 eV on a centre and 1 point on a share nine times in ten, but another choice of orbitals often changes a share by 10 to 60% of itself, and typically moves a centre by 0.1 eV, or by 0.3 for an early metal's d and 0.7 for a metal's p."}, "notes": ["Our DFT code projects the states on free atoms' orbitals, made orthogonal by Löwdin's method, and our own script averages over energy, so counts and shares are approximate.", "A shell's centre is the mean energy of the middle 80% of its filled states, over all its element's atoms, and its marks are the means around their 10% and 90% points. Its count includes its share of the bonds, so a formally empty shell has one too.", "r²SCAN puts Gd's filled 4f states about 3 eV too high, and its empty ones too low.", "Energies are from the Fermi level, and states are counted down to −12 eV, or −17 for Gd 5d. A shell may have gaps between its marks, so its centre is a mean and needn't be a level. Weight in a distant band can pull a mark far out, and the centre too.", "Densities of states are of both spins, and are converged to about 5%, except beside narrow peaks and in dips. Those at the Fermi level are averaged over about 0.1 eV, so beside a steep edge they take in its tail.", "The rest of the states lies in shells that aren't named, such as most elements' outer s, or in no orbital, as between the atoms. Most metals' empty p shells aren't projected on, so their neighbours' counts and shares take in part of that weight.", "The d shell of Gd is wide enough to take in part of the neighbours' states, so its weight in the filled states and at the Fermi level can be too high.", "These states are calculated without spin–orbit coupling, which would split Gd 4f and Pt 5d.", "The remaining notes are on the crystal's structure and ground state.", "r²SCAN can choose the wrong magnetic order in a metal."], "caution": "The crystal's structure or ground state is in some doubt; see the notes after the results.", "structure": {"cell": {"a": 7.165, "b": 10.003, "c": 6.454}, "sites": [["Gd", "4c", 0.0397, 0.25, 0.157], ["Gd", "8d", 0.1798, 0.0642, 0.6665], ["Pt", "4c", 0.3828, 0.25, 0.927]], "relaxed_in": "r²SCAN", "starting_structure": "a calculated one from the Materials Project"}, "values": {"filled_shells": {"Gd 5d": {"electrons_per_atom": 2.1, "centre_eV": -1.7, "lower_mark_eV": -4.1, "upper_mark_eV": -0.2}, "Gd 4f": {"electrons_per_atom": 7.0, "centre_eV": -5.66, "lower_mark_eV": -5.7, "upper_mark_eV": -5.6}, "Pt 5d": {"electrons_per_atom": 8.9, "centre_eV": -3.75, "lower_mark_eV": -4.2, "upper_mark_eV": -3.2}}, "states_at_the_fermi_level_per_eV_per_atom": 0.86, "mean_states_per_eV_per_atom_in_ranges_from_the_fermi_level": {"−1.5 to 0 eV": 0.8, "−0.3 to 0 eV": 0.99, "0 to 0.3 eV": 0.91, "0 to 1.5 eV": 2.11}, "shares_at_the_fermi_level_percent": {"Gd 5d": 76, "Pt 5d": 4, "Gd 4f": 3, "the rest": 18}, "states_at_the_fermi_level_per_eV_per_atom_of_its_element": {"Gd 5d": 0.87, "Gd 4f": 0.03, "Pt 5d": 0.13}}, "ground_state": {"method": "r²SCAN", "program": "our DFT code", "energy_above_hull_meV_per_atom": 19, "magnetic_order": "ferromagnetic", "kind_of_order_is_decided_in_this_method": false}, "notes_on_the_results": {"notes": ["Within 1.5 eV of the Fermi level the density of states, per eV and atom and averaged over about 0.1 eV, is highest (11.68) at the upper end of that range. Within 1.5 eV of the Fermi level it is lowest (0.52) at −1.40 eV.", "The remaining notes are on the crystal's structure and ground state.", "The magnetic order is undecided, since the lowest states are too close to rank with confidence."]}, "run_times": {"this_property": ["Our DFT code, r²SCAN single point with density of states (16 atoms, 120 k-points, 630-point k-mesh for the density of states, spin-polarised): 4.3 min on 16 vCPUs (Intel Xeon)."]}}